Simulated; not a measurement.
{"formula": "Ge3N4", "space_group": "P31c", "property": "phonon spectrum", "method": {"name": "harmonic phonons by finite displacements in r²SCAN", "program": "The DFT code for the forces and phonopy 4.13 for the interpolation, with our own scripts for the force constants and sums", "known_error": "In our tests of r²SCAN on insulators without moments, the highest optical frequency at Γ, without any longitudinal shift, was typically 1.3% from the measured one (91 crystals) and the entropy at 298 K 1.2% (62), with nine in ten within about 6 and 4%, but one soft polar mode was 30% too low."}, "notes": ["The force constants are from frozen waves at 4 distinct wavevectors, on a superlattice that is at least 11 Å across.", "The LO–TO splitting is from Born charges and ε∞ found by perturbation theory with r²SCAN.", "The optical frequencies at Γ are without the shift of the longitudinal modes.", "The sums over the modes are given whether or not the crystal survives to each temperature, and leave out anharmonicity and thermal expansion.", "An instability between the calculated wavevectors could be missed, as could a weak one to a uniform strain.", "The Debye temperature is that of a Debye spectrum with the same mean frequency, and can lie far from the usual one, which rests on the sound waves.", "The dispersion's lines are in the reciprocal axes of the conventional cell, and run from Γ up to the wave that doubles the primitive cell. A point with * is interpolated, which is least sure for the lowest branches, and can make a real mode imaginary. At ζ = 0 the longitudinal modes have their shift for that direction.", "The remaining notes are on the crystal's structure and ground state.", "The gap in r²SCAN is typically 20 to 30% too narrow, by our tests."], "structure": {"cell": {"a": 8.215, "c": 5.94}, "sites": [["Ge", "6c", 0.0823, 0.5115, 0], ["Ge", "6c", 0.0859, 0.8326, 0.2963], ["N", "2a", 0, 0, 0.2972], ["N", "2b", "1/3", "2/3", 0.9391], ["N", "6c", 0.0032, 0.6835, 0.0428], ["N", "6c", 0.0447, 0.3884, 0.2722]], "relaxed_in": "r²SCAN", "starting_structure": "a calculated one from the Materials Project"}, "values": {"has_imaginary_modes": false, "highest_frequency_cm-1": 909, "optical_frequencies_at_gamma_cm-1": [118, 118, 130, 141, 141, 161, 161, 164, 171, 183, 183, 203, 203, 206, 206, 210, 210, 216, 220, 220, 237, 256, 256, 263, 279, 279, 288, 299, 299, 309, 315, 315, 316, 338, 350, 359, 359, 359, 367, 367, 390, 390, 400, 405, 405, 413, 423, 436, 456, 725, 725, 733, 746, 746, 761, 761, 765, 779, 779, 787, 787, 792, 795, 795, 803, 805, 805, 823, 823, 823, 842, 842, 857, 871, 871, 874, 883, 883, 889, 900, 900], "highest_longitudinal_frequency_at_gamma_cm-1": 909, "frequencies_at_zone_boundary_cm-1": {"M": [79, 84, 93, 103, 112, 142, 147, 153, 154, 161, 166, 168, 177, 178, 182, 197, 200, 204, 207, 209, 217, 224, 233, 238, 239, 250, 268, 269, 277, 282, 287, 301, 311, 316, 319, 322, 344, 345, 361, 361, 372, 373, 384, 388, 393, 402, 405, 408, 413, 426, 441, 449, 729, 738, 739, 747, 757, 760, 768, 769, 772, 774, 783, 789, 790, 795, 805, 810, 815, 822, 822, 824, 840, 847, 849, 866, 867, 876, 884, 892, 893, 897, 903, 904], "A": [111, 111, 111, 111, 142, 142, 149, 149, 149, 149, 183, 183, 196, 196, 196, 196, 215, 215, 237, 237, 237, 237, 250, 250, 263, 263, 277, 277, 277, 277, 302, 302, 302, 302, 329, 329, 345, 345, 345, 345, 364, 364, 374, 374, 386, 386, 391, 391, 391, 391, 450, 450, 741, 741, 741, 741, 767, 767, 767, 767, 769, 769, 799, 799, 799, 799, 824, 824, 824, 824, 838, 838, 849, 849, 854, 854, 854, 854, 894, 894, 894, 894, 900, 900], "L": [115, 115, 124, 124, 145, 145, 154, 154, 172, 172, 187, 187, 192, 192, 202, 202, 207, 207, 229, 229, 241, 241, 257, 257, 263, 263, 270, 270, 278, 278, 284, 284, 291, 291, 328, 328, 336, 336, 344, 344, 360, 360, 380, 380, 391, 391, 399, 399, 410, 410, 436, 436, 743, 743, 754, 754, 762, 762, 768, 768, 772, 772, 791, 791, 796, 796, 817, 817, 831, 831, 840, 840, 848, 848, 852, 852, 854, 854, 885, 885, 899, 899, 905, 905]}, "dispersion_cm-1": {"(ζ, 0, 0)": {"ζ = 0": [0, 0, 0, 118, 118, 130, 141, 141, 161, 161, 164, 171, 183, 183, 203, 203, 206, 206, 210, 211, 216, 220, 223, 237, 256, 256, 263, 279, 280, 288, 299, 304, 309, 315, 316, 337, 338, 350, 359, 359, 360, 367, 369, 390, 393, 400, 405, 409, 413, 423, 436, 456, 725, 733, 743, 746, 758, 761, 765, 779, 779, 784, 787, 792, 795, 795, 798, 803, 805, 818, 823, 823, 842, 842, 857, 871, 871, 874, 882, 883, 889, 899, 900, 909], "ζ = 1/4*": [45, 51, 88, 111, 114, 128, 145, 148, 151, 160, 166, 172, 177, 179, 181, 196, 205, 207, 214, 218, 220, 221, 230, 237, 251, 253, 267, 273, 274, 287, 291, 300, 314, 316, 319, 329, 337, 344, 354, 362, 366, 374, 384, 387, 390, 402, 406, 408, 411, 425, 440, 452, 727, 735, 741, 746, 758, 762, 766, 772, 775, 780, 786, 789, 791, 797, 800, 806, 814, 818, 822, 826, 840, 843, 854, 867, 869, 876, 884, 887, 891, 898, 901, 908], "ζ = 1/2": [79, 84, 93, 103, 112, 142, 147, 153, 154, 161, 166, 168, 177, 178, 182, 197, 200, 204, 207, 209, 217, 224, 233, 238, 239, 250, 268, 269, 277, 282, 287, 301, 311, 316, 319, 322, 344, 345, 361, 361, 372, 373, 384, 388, 393, 402, 405, 408, 413, 426, 441, 449, 729, 738, 739, 747, 757, 760, 768, 769, 772, 774, 783, 789, 790, 795, 805, 810, 815, 822, 822, 824, 840, 847, 849, 866, 867, 876, 884, 892, 893, 897, 903, 904]}, "(ζ, ζ, 0)": {"ζ = 0": [0, 0, 0, 118, 118, 130, 141, 141, 161, 161, 164, 171, 183, 183, 203, 203, 206, 206, 210, 211, 216, 220, 223, 237, 256, 256, 263, 279, 280, 288, 299, 304, 309, 315, 316, 337, 338, 350, 359, 359, 360, 367, 369, 390, 393, 400, 405, 409, 413, 423, 436, 456, 725, 733, 743, 746, 758, 761, 765, 779, 779, 784, 787, 792, 795, 795, 798, 803, 805, 818, 823, 823, 842, 842, 857, 871, 871, 874, 882, 883, 889, 899, 900, 909], "ζ = 1/3*": [94, 94, 97, 112, 115, 115, 150, 152, 152, 165, 165, 177, 177, 177, 180, 196, 198, 198, 204, 212, 212, 225, 225, 235, 248, 248, 267, 281, 281, 282, 292, 292, 295, 316, 321, 321, 345, 351, 359, 359, 380, 380, 384, 390, 390, 390, 408, 408, 412, 434, 434, 449, 735, 735, 740, 752, 757, 757, 771, 771, 776, 776, 776, 778, 792, 792, 813, 814, 814, 817, 822, 822, 842, 847, 847, 866, 866, 877, 886, 886, 897, 898, 903, 903], "ζ = 1/2": [79, 84, 93, 103, 112, 142, 147, 153, 154, 161, 166, 168, 177, 178, 182, 197, 200, 204, 207, 209, 217, 224, 233, 238, 239, 250, 268, 269, 277, 282, 287, 301, 311, 316, 319, 322, 344, 345, 361, 361, 372, 373, 384, 388, 393, 402, 405, 408, 413, 426, 441, 449, 729, 738, 739, 747, 757, 760, 768, 769, 772, 774, 783, 789, 790, 795, 805, 810, 815, 822, 822, 824, 840, 847, 849, 866, 867, 876, 884, 892, 893, 897, 903, 904]}, "(0, 0, ζ)": {"ζ = 0": [0, 0, 0, 118, 118, 130, 141, 141, 161, 161, 164, 171, 183, 183, 203, 203, 206, 210, 210, 211, 216, 220, 220, 245, 256, 256, 268, 279, 279, 288, 299, 299, 309, 315, 315, 316, 338, 357, 359, 359, 359, 367, 367, 390, 390, 400, 405, 405, 413, 435, 436, 456, 725, 725, 746, 746, 755, 761, 761, 779, 779, 787, 787, 792, 795, 795, 803, 805, 805, 823, 823, 823, 842, 842, 857, 870, 871, 871, 883, 883, 889, 900, 900, 909], "ζ = 1/4*": [57, 57, 110, 131, 132, 132, 147, 147, 161, 171, 171, 173, 173, 184, 193, 193, 200, 221, 221, 223, 226, 231, 231, 258, 262, 262, 279, 283, 287, 287, 290, 295, 295, 312, 312, 332, 338, 350, 350, 359, 359, 359, 362, 386, 386, 393, 395, 403, 403, 425, 440, 456, 731, 731, 748, 748, 760, 760, 760, 774, 774, 780, 790, 790, 800, 800, 815, 815, 820, 823, 823, 828, 844, 844, 855, 862, 866, 866, 886, 886, 892, 899, 899, 906], "ζ = 1/2": [111, 111, 111, 111, 142, 142, 149, 149, 149, 149, 183, 183, 196, 196, 196, 196, 215, 215, 237, 237, 237, 237, 250, 250, 263, 263, 277, 277, 277, 277, 302, 302, 302, 302, 329, 329, 345, 345, 345, 345, 364, 364, 374, 374, 386, 386, 391, 391, 391, 391, 450, 450, 741, 741, 741, 741, 767, 767, 767, 767, 769, 769, 799, 799, 799, 799, 824, 824, 824, 824, 838, 838, 849, 849, 854, 854, 854, 854, 894, 894, 894, 894, 900, 900]}}, "density_of_states": {"bin_width_cm-1": 50, "percent_of_modes": [0, 2, 6, 11, 10, 10, 8, 9, 6, 0, 0, 0, 0, 0, 4, 12, 10, 9, 2]}, "mean_frequency_cm-1": 477, "mean_frequency_by_element_cm-1": {"Ge": 288, "N": 618}, "debye_temperature_of_the_mean_frequency_K": 914, "widest_gap_cm-1": 269, "branch_groups": [{"branches": 52, "range_cm-1": [0, 456], "kinetic_energy_percent": {"Ge": 65, "N": 35}}, {"branches": 32, "range_cm-1": [725, 909], "kinetic_energy_percent": {"N": 93}}], "zero_point_energy_meV_per_atom": 88.6, "vibrational_free_energy_meV_per_atom": {"50 K": 89, "100 K": 88, "200 K": 81, "298 K": 69, "600 K": 0, "1000 K": -144}, "vibrational_entropy_J_per_K_mol_atoms": {"50 K": 0.5, "100 K": 2.9, "200 K": 9.2, "298 K": 14.9, "600 K": 28.4, "1000 K": 40.1}, "isochoric_heat_capacity_J_per_K_mol_atoms": {"50 K": 1.6, "100 K": 5.9, "200 K": 12.3, "298 K": 16.3, "600 K": 21.8, "1000 K": 23.7}, "isochoric_specific_heat_at_298_K_J_per_g_K": 0.417, "mean_on_site_force_constant_N_per_m": {"Ge": 477, "N": 373}, "rms_displacement_along_one_axis_at_298_K_Å": {"Ge": 0.055, "N": 0.071}, "rms_displacement_along_one_axis_at_0_K_Å": {"Ge": 0.033, "N": 0.052}, "rms_displacement_by_axis_at_298_K_Å": {"Ge": {"c": 0.054, "perpendicular to c": 0.055}, "N": {"c": 0.07, "perpendicular to c": 0.072}}}, "measured": ["Measured on Ge3N4 (Fd-3m): highest zone-centre phonon 856 cm⁻¹ (powder, Raman spectroscopy).", "Measured on Ge3N4 (phase not stated): standard entropy 167 J/(mol K) (298 K)."], "ground_state": {"method": "r²SCAN", "program": "dft", "energy_above_hull_meV_per_atom": 0, "magnetic_order": "none"}, "notes_on_the_results": {"notes": ["The zone's boundary is listed only where a wave doubles the cell. The softest mode there has 80% of its kinetic energy on Ge and 20% on N."]}, "run_times": {"this_property": ["r²SCAN single point (28 atoms, 48 k-points): 41 s on 4 vCPUs (AMD EPYC).", "r²SCAN single point, 126 runs: from 12 s (28 atoms, 48 k-points) to 47 s (56 atoms, 24 k-points) on 16 vCPUs, summing to 57 min.", "r²SCAN DFPT permittivity and Born charges with their ground state (28 atoms, 80 k-points, further k-points of its own for the field's response): 53 s on 16 vCPUs (AMD EPYC).", "phonopy, phonon spectrum and thermal properties from given force constants (28 atoms): 19 s on 4 vCPUs (Intel Xeon).", "phonopy, phonon density of states from given force constants (28 atoms): 7 s on 4 vCPUs (Intel Xeon).", "phonopy, phonon dispersion from given force constants (28 atoms): 2 s on 4 vCPUs (Intel Xeon).", "Together these used 15 vCPU-hours."]}}